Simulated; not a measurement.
{"formula": "Rb4Sm3NpS8", "space_group": "R-3m", "property": "effective masses", "method": {"name": "r²SCAN+rVV10 without spin–orbit coupling or phonons, as the bare bands' conductivity masses, averaged over each edge's carriers at 300 K", "program": "Our DFT code and BoltzTraP2 26.3.1", "known_error": "We have no test on magnets or on f bands, whose masses depend strongly on the functional."}, "notes": ["A carrier's mass is the harmonic mean over directions.", "The distance to the next band is the least at one k-point, among the states within 0.1 eV of the edge.", "A density-of-states mass is that of one band with both spins which would hold as many carriers.", "Real 4f levels, which are left out, can lie within the gap, and then take the place of a band edge.", "Spin–orbit coupling splits a degenerate valence top, and can make the holes' density-of-states mass lighter.", "The moments are held in their order, which a real crystal may have lost at 300 K. Another order, even of nearly the same energy, can halve or double a heavy mass.", "The calculated cell is nearly 4 copies of a smaller one. That folds the bands, so the next band can be the same one, brought from another wavevector.", "In reality an actinide's 5f bands are much changed by spin–orbit coupling and by correlation, which are left out, so the figures for any edge that is made of them are only a rough guide.", "The remaining notes are on the crystal's structure and ground state.", "Sm is calculated as trivalent, with its 4f electrons held in the core, so their moment and levels are left out. Its PAW file is pslibrary's, regenerated with an added f projector that was set by agreement with VASP.", "Sm's empty 4f level may really lie below the conduction band, and narrow the gap.", "A partly filled 5f shell has several states in r²SCAN, and a calculation can end in one that is up to 0.1 eV per atom above the lowest, with another gap and another ranking of the magnetic orders.", "The ground state's moments on neptunium are the spins alone, without the orbital moments that spin–orbit coupling brings. The real moments on neptunium, and their order, may be quite different, or they may vanish.", "r²SCAN puts the filled 5f levels of neptunium too high and the empty ones too low, so the real gap may be much wider than r²SCAN's.", "With spin–orbit coupling a gap in r²SCAN+rVV10 is usually too narrow, so it needn't be nearer the real one than the gap without.", "The ground state's values with spin–orbit coupling are our DFT code's without it, plus the changes that VASP finds in r²SCAN, since our DFT code can't add it with our PAW files that hold 4f electrons in the core.", "r²SCAN+rVV10 can choose the wrong magnetic order, or give one to a crystal that really has none."], "caution": "Some of these results are doubtful; see the notes after them.", "structure": {"cell": {"a": 8.283, "c": 22.849}, "sites": [["Rb", "3a", 0, 0, 0], ["Rb", "9e", 0.5, 0, 0], ["Sm", "9d", 0.5, 0, 0.5], ["Np", "3b", 0, 0, 0.5], ["S", "6c", 0, 0, 0.2326], ["S", "18h", 0.1673, 0.8327, 0.5657]], "relaxed_in": "r²SCAN+rVV10", "starting_structure": "a calculated one from the Alexandria database"}, "values": {"electron_mass_mₑ": 0.56, "electron_masses_by_direction_mₑ": {"in the ab plane": 0.5, "along c": 0.74}, "electron_density_of_states_mass_mₑ": 0.56, "effective_density_of_conduction_states_at_300_K_per_cm3": 1.1e+19, "distance_to_the_next_conduction_band_of_its_spin_eV": 0.02, "distance_to_the_conduction_bottom_of_the_other_spin_eV": 0.12, "hole_mass_mₑ": 2.2, "hole_masses_by_direction_mₑ": {"in the ab plane": 1.5, "along c": 27}, "hole_density_of_states_mass_mₑ": 2.7, "effective_density_of_valence_states_at_300_K_per_cm3": 1.1e+20, "distance_to_the_next_valence_band_of_its_spin_eV": 0.0, "distance_to_the_valence_top_of_the_other_spin_eV": 1.71}, "ground_state": {"method": "r²SCAN+rVV10", "program": "our DFT code", "energy_above_hull_meV_per_atom": 0, "magnetic_order_without_4f_moments": "ferromagnetic", "kind_of_order_is_decided_in_this_method": false}, "notes_on_the_results": {"notes": ["Two bands of one spin meet at the valence top, to within 5 meV.", "The gap of these bands, 0.89 eV, is well under HSE06's, 1.83, so their edges may be other states than the real ones, or have other shapes.", "The remaining notes are on the crystal's structure and ground state.", "The magnetic order is undecided, since the lowest states are too close to rank with confidence.", "The gap depends on the order: in r²SCAN+rVV10 and on the same k-points, another state, with opposed spins and no net moment, has a gap that is 0.08 eV wider.", "The ground state's band edges weren't searched for again with spin–orbit coupling, so its gap with that may be too wide."]}, "run_times": {"this_property": ["Our DFT code, r²SCAN+rVV10 single point with band energies, 6 runs (16 atoms, 98 k-points, spin-polarised): from 30 s (bands at 19 k-points) to 2.4 min (bands at 320 k-points) on 16 vCPUs, summing to 7.2 min.", "BoltzTraP2, band interpolation and Boltzmann transport (16 atoms, 10 bands, 436 irreducible k-points): 15 s on 4 vCPUs (AMD EPYC).", "Together these used 1.9 vCPU-hours."]}}